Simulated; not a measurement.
{"formula": "Ni4Zn3Ga2", "space_group": "C2/m", "property": "relaxed structure and formation energy", "method": {"name": "r²SCAN", "program": "dft", "known_error": "On alloys and other crystals with few anions or none in our tests, it missed measured formation enthalpies by 0.05 eV per atom and volumes by 1.5% on average. Its competing phases and elements may have used any of our builds. Put on one zero, their energies agreed within 0.13 meV per atom in nine of ten, but about one magnetic run in fifty ended in another state."}, "notes": ["A learned potential took the relaxation's first steps, and DFT finished it. No distortion of lower symmetry was looked for, except any that an order of spins or orbitals brings, so the crystal may be unstable against one.", "The hull is built from a list of measured and predicted phases of these elements, in the same method. Most of those were relaxed by a learned potential and then loosely by DFT, which in a few left the potential's cell as it was.", "In our tests the cohesive energies of 22 transition metals missed by 0.4 eV per atom on average, and a compound carries its elements' errors in proportion.", "The states at the Fermi level are averaged over about 0.1 eV.", "A label such as Ni1 counts that element's sites, in the structure's order.", "The formation energy is relative to ferromagnetic fcc Ni, hcp Zn and α-Ga.", "Our list of phases has no other structure of this formula, so none was compared."], "values": {"formation_energy_eV_per_atom": -0.279, "energy_above_hull_meV_per_atom": 44, "cohesive_energy_eV_per_atom": 3.47, "band_gap_eV": 0.0, "states_at_fermi_level_per_eV_per_atom": 0.35, "unenhanced_sommerfeld_coefficient_mJ_per_K2_per_mol_of_atoms": 0.83, "density_g_per_cm3": 8.77, "volume_Å3_per_atom": 12.0, "magnetic_order": "none", "dimensions_of_bonding": 3, "is_polar": false, "nearest_neighbours_Å": {"Zn–Zn": 2.43, "Ni–Ga": 2.44, "Ni–Zn": 2.49}, "neighbours": {"Ni1": "3 Ga (2 at 2.49 and 1 at 2.54 Å), 6 Zn (1 at 2.49, 3 at 2.52 and 2 at 2.74 Å) and 3 Ni (2 at 2.70 and 1 at 2.71 Å) [cuboctahedron]", "Ni2": "4 Ga (2 at 2.44, 1 at 2.50 and 1 at 2.53 Å), 4 Zn (1 at 2.49 and 3 at 2.52 Å) and 4 Ni (2 at 2.70 and 2 at 2.71 Å) [cuboctahedron]", "Zn1": "8 Ni (4 at 2.49 and 4 at 2.52 Å) and 4 Ga at 2.68 Å [cuboctahedron]", "Zn2": "3 Zn (1 at 2.43 and 2 at 2.57 Å), 6 Ni (4 at 2.52 and 2 at 2.74 Å) and 3 Ga (1 at 2.68 and 2 at 2.75 Å) [cuboctahedron]", "Ga": "7 Ni at 2.44 to 2.54 Å and 5 Zn (3 at 2.68 and 2 at 2.75 Å) [cuboctahedron]"}, "shortest_distances_of_other_pairs_Å": {"Ga–Ga": 3.79}, "lowest_mixture_of_other_formulas": [{"formula": "Ni6Zn5Ga", "space_group": "P2/m", "share_of_atoms": 0.481, "formation_energy_eV_per_atom": -0.286, "structure_is_from": "Alexandria"}, {"formula": "Ni3ZnGa3", "space_group": "Ia-3d", "share_of_atoms": 0.425, "formation_energy_eV_per_atom": -0.393, "structure_is_from": "the Materials Project"}, {"formula": "Ni16Zn53", "space_group": "Cmce", "share_of_atoms": 0.094, "formation_energy_eV_per_atom": -0.201, "structure_is_from": "the Materials Project"}], "energy_above_that_mixture_meV_per_atom": 44}, "structure": {"cell": {"a": 7.517, "b": 3.786, "c": 7.696, "beta": 99.65}, "sites": [["Ni", "4i", 0.006, 0, 0.3248], ["Ni", "4i", 0.3303, 0, 0.1124], ["Zn", "2a", 0, 0, 0], ["Zn", "4i", 0.3394, 0, 0.4409], ["Ga", "4i", 0.331, 0, 0.7876]], "relaxed_in": "r²SCAN", "before_relaxation": {"source": "a calculated one from the Alexandria database", "space_group": "C2/m", "cell": {"a": 7.592, "b": 3.841, "c": 7.839, "beta": 99.32}, "sites": [["Ni", "4i", 0.0059, 0, 0.3249], ["Ni", "4i", 0.3304, 0, 0.1127], ["Zn", "2a", 0, 0, 0], ["Zn", "4i", 0.339, 0, 0.4402], ["Ga", "4i", 0.3315, 0, 0.7885]]}}, "notes_on_the_results": {"notes": ["The relaxed crystal is itself among the listed phases, one from Alexandria.", "No lower state came from starting with parallel spins."]}, "run_times": {"relaxation_and_ground_state": ["The learned potential PET-OMat, first guess at the structure, which DFT may not use (9 atoms): 9 s on 4 vCPUs (AMD EPYC).", "r²SCAN single point, 4 runs (9 atoms): from 12 s (80 k-points, spin-polarised) to 21 s (300 k-points, spin-polarised, light settings) on 4 vCPUs (AMD EPYC), summing to 66 s.", "r²SCAN single point (9 atoms, 845 k-points): 10 s on 16 vCPUs (AMD EPYC).", "r²SCAN relaxation, 2 runs (9 atoms): 15 s (384 k-points, 7 steps) and 20 s (845 k-points, 6 steps) on 16 vCPUs (AMD EPYC).", "r²SCAN single point with band energies (9 atoms, 484 k-points, bands at 539 k-points): 14 s on 16 vCPUs (AMD EPYC).", "Together these used 21 vCPU-minutes."]}}